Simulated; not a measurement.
{"formula": "Sr2CoN2", "space_group": "C2/m", "property": "band gap and magnetic moments under pressure", "method": {"name": "r²SCAN, from cells of slightly less and more volume with the shape and atoms relaxed, at 0 K", "program": "dft", "known_error": "In our tests of r²SCAN on nine mostly stiff crystals without moments, the gap's dE/d ln V was on average 1.0 eV from the measured one and its dE/dP 7 meV per GPa, though a soft crystal's error per GPa can be many times that, and those tests say nothing of a magnet's slopes."}, "notes": ["The remaining notes are on the crystal's structure and ground state.", "r²SCAN can choose the wrong magnetic order, or give one to a crystal that really has none."], "caution": "Some of these results are doubtful; see the notes after them.", "structure": {"cell": {"a": 11.342, "b": 5.286, "c": 7.177, "beta": 124.22}, "sites": [["Sr", "4i", 0.0531, 0, 0.2865], ["Sr", "4i", 0.3197, 0, 0.9082], ["Co", "4i", 0.3719, 0, 0.3788], ["N", "4i", 0.1941, 0, 0.116], ["N", "4i", 0.4736, 0, 0.6832]], "relaxed_in": "r²SCAN", "starting_structure": "a calculated one from the Alexandria database"}, "values": {"gap_slope_with_pressure_meV_per_GPa": -19.5, "gap_slope_with_log_volume_eV": 1.14, "least_direct_gap_slope_with_log_volume_eV": 0.65, "log_moment_slope_with_log_volume": 0.52, "hydrostatic_bulk_modulus_GPa": 58.6}, "ground_state": {"method": "r²SCAN", "program": "dft", "energy_above_hull_meV_per_atom": 50, "band_gap_eV": 0.57, "magnetic_order": "antiferromagnetic"}, "notes_on_the_results": {"notes": ["With 2% less and more volume (steps of 0.02 in ln V), and the shape and atoms relaxed, in the same magnetic order, the pressure changes by +1.26 and −1.09 GPa, which is a bulk modulus of 58.6 GPa. Each 1% of volume changes a by 0.47%, b by 0.12% and c by 0.64%, and the angles too.", "The r²SCAN gap changes by −22 meV when squeezed and by +24 meV when stretched, so dE/d ln V is 1.14 eV and dE/dP is −19.5 meV per GPa.", "The least direct gap changes by −12 meV when squeezed and by +14 meV when stretched, so its dE/d ln V is 0.65 eV and its dE/dP is −11.1 meV per GPa.", "The integral of the spin density's size, which is 0.51 μB per atom, changes by −1.12% when squeezed and by +0.96% when stretched, so d ln m/d ln V is 0.52.", "A slope of under 1 eV in the volume is within the method's error, so even its sign is unsure.", "The remaining notes are on the crystal's structure and ground state.", "The crystal lies 50 meV per atom above another structure of this formula, one built by analogy with a form of Sr₂NiN₂, in space group I4/mmm.", "Without a U, the gap in r²SCAN of a compound with moments on an open d shell can be several times too narrow."]}, "run_times": {"this_property": ["r²SCAN relaxation in a fixed cell, 9 runs (20 atoms, 144 k-points, spin-polarised): from 46 s (4 steps) to 2.4 min (6 steps) on 16 vCPUs (AMD EPYC), summing to 15 min.", "r²SCAN single point with band energies, 3 runs (20 atoms, 144 k-points, bands at 76 k-points, spin-polarised): 36 to 48 s each on 16 vCPUs (AMD EPYC), summing to 2.1 min.", "Together these used 4.6 vCPU-hours."]}}